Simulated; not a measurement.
{"formula": "NiPd3Sb2", "space_group": "Cmc2_1", "property": "relaxed structure and formation energy", "method": {"name": "r²SCAN", "program": "dft", "known_error": "On compounds other than oxides and halides in our tests, it missed measured formation enthalpies by 0.06 eV per atom and volumes by 1.6% on average. Its competing phases and elements may have used any of our builds. Put on one zero, their energies agreed within 0.13 meV per atom in nine of ten, but about one magnetic run in fifty ended in another state."}, "notes": ["A learned potential took the relaxation's first steps, and DFT finished it. No distortion of lower symmetry was looked for, except any that an order of spins or orbitals brings, so the crystal may be unstable against one.", "The values with spin–orbit coupling rest on a further run, with no atom moved. All the others leave it out.", "The hull is built from a list of measured and predicted phases of these elements, in the same method. Most of those were relaxed by a learned potential and then loosely by DFT, which in a few left the potential's cell as it was.", "In our tests the cohesive energies of 22 transition metals missed by 0.4 eV per atom on average, and a compound carries its elements' errors in proportion.", "The states at the Fermi level are averaged over about 0.1 eV.", "A label such as Pd1 counts that element's sites, in the structure's order.", "Our list of phases has no other structure of this formula, so none was compared."], "structure": {"cell": {"a": 3.538, "b": 17.049, "c": 6.697}, "sites": [["Ni", "4a", 0, 0.1744, 0], ["Pd", "4a", 0, 0.088, 0.3776], ["Pd", "4a", 0, 0.3246, 0.1575], ["Pd", "4a", 0, 0.4537, 0.5589], ["Sb", "4a", 0, 0.0596, 0.7583], ["Sb", "4a", 0, 0.2945, 0.7586]], "relaxed_in": "r²SCAN", "before_relaxation": {"source": "a calculated one, made by putting other elements into a structure from the Materials Project or the Crystallography Open Database and relaxing it with the learned potential PET-OMat", "space_group": "Cmc2_1", "cell": {"a": 3.563, "b": 17.143, "c": 6.765}, "sites": [["Ni", "4a", 0, 0.1732, 0], ["Pd", "4a", 0, 0.0886, 0.3763], ["Pd", "4a", 0, 0.3252, 0.1576], ["Pd", "4a", 0, 0.455, 0.5598], ["Sb", "4a", 0, 0.0591, 0.7578], ["Sb", "4a", 0, 0.2939, 0.7601]]}}, "values": {"formation_energy_eV_per_atom": -0.354, "energy_above_hull_meV_per_atom": 30, "cohesive_energy_eV_per_atom": 4.03, "band_gap_eV": 0.0, "states_at_fermi_level_per_eV_per_atom": 0.26, "unenhanced_sommerfeld_coefficient_mJ_per_K2_per_mol_of_atoms": 0.62, "density_g_per_cm3": 10.22, "volume_Å3_per_atom": 16.83, "magnetic_order": "none", "formation_energy_with_spin_orbit_eV_per_atom": -0.346, "band_gap_with_spin_orbit_eV": 0.0, "states_at_fermi_level_with_spin_orbit_per_eV_per_atom": 0.26, "dimensions_of_bonding": 3, "is_polar": true, "nearest_neighbours_Å": {"Ni–Sb": 2.53, "Pd–Sb": 2.6}, "neighbours": {"Ni": "4 Sb (2 at 2.53, 1 at 2.54 and 1 at 2.61 Å) and 6 Pd at 2.77 to 2.93 Å", "Pd1": "4 Sb (1 at 2.60, 1 at 2.64 and 2 at 2.79 Å), 6 Pd (2 at 2.86, 2 at 2.98 and 2 at 3.14 Å) and 1 Ni at 2.93 Å", "Pd2": "5 Sb (1 at 2.72, 2 at 2.74 and 2 at 2.78 Å), 3 Ni (1 at 2.77 and 2 at 2.90 Å) and 2 Pd at 2.98 Å", "Pd3": "5 Sb (2 at 2.69, 2 at 2.86 and 1 at 3.03 Å), 2 Ni at 2.84 Å and 4 Pd (2 at 2.86 and 2 at 3.14 Å)", "Sb1": "1 Ni at 2.54 Å and 8 Pd at 2.60 to 2.86 Å", "Sb2": "3 Ni (2 at 2.53 and 1 at 2.61 Å) and 6 Pd at 2.72 to 3.03 Å"}, "shortest_distances_of_other_pairs_Å": {"Ni–Ni": 3.54, "Sb–Sb": 3.54}, "lowest_mixture_of_other_formulas": [{"formula": "Pd8Sb3", "space_group": "R-3c", "share_of_atoms": 0.688, "formation_energy_eV_per_atom": -0.45, "structure_is_from": "the Materials Project"}, {"formula": "NiSb", "space_group": "P6_3/mmc", "share_of_atoms": 0.292, "formation_energy_eV_per_atom": -0.255, "structure_is_from": "the Materials Project"}, {"formula": "Ni", "share_of_atoms": 0.021}], "energy_above_that_mixture_meV_per_atom": 30}, "notes_on_the_results": {"notes": ["The formation energy is relative to ferromagnetic fcc Ni, fcc Pd (ferromagnetic in r²SCAN, unlike the real metal; the moments lower that metal by about 10 meV per Pd atom) and rhombohedral Sb.", "No lower state came from starting with parallel or opposed spins.", "Its electrons could fill whole bands, but these overlap the next by at least 0.85 eV."]}, "run_times": {"relaxation_and_ground_state": ["The learned potential PET-OMat, first guess at the structure, which DFT may not use (12 atoms): 10 s on 4 vCPUs (Intel Xeon).", "r²SCAN single point, 6 runs (12 atoms): from 20 s (160 k-points, light settings) to 71 s (200 k-points, spin-polarised, light settings) on 4 vCPUs, summing to 3.8 min.", "r²SCAN single point, 6 runs: from 19 s (12 atoms, 450 k-points) to 73 s (24 atoms, 80 k-points, spin-polarised, light settings) on 16 vCPUs, summing to 3.7 min.", "r²SCAN relaxation (12 atoms, 240 k-points, 5 steps): 20 s on 16 vCPUs (AMD EPYC).", "r²SCAN single point with band energies (12 atoms, 240 k-points, bands at 209 k-points): 27 s on 16 vCPUs (AMD EPYC).", "r²SCAN single point with density of states (12 atoms, 135 k-points, 1,080-point k-mesh for the density of states): 29 s on 16 vCPUs (AMD EPYC).", "r²SCAN+SOC single point with density of states (12 atoms, 135 k-points, 1,080-point k-mesh for the density of states): 68 s on 16 vCPUs (AMD EPYC).", "Together these used 1.9 vCPU-hours."]}}